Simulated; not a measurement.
{"formula": "Zn2SiO4", "space_group": "Pnma", "property": "Seebeck coefficient against doping and temperature", "of": {"carriers": "holes"}, "method": {"name": "Boltzmann equation at a constant relaxation time, on r²SCAN's bands with spin–orbit coupling", "program": "The DFT code and BoltzTraP2 26.3.1", "known_error": "In our only tests with gaps over 1 eV in r²SCAN, on three oxides and TiCoSb, whose gaps reach 2.2 eV, it fell short of all 14 measured coefficients, typically by a third. Our checks add no k-points between the lines that a note describes, so a value can occasionally be off by several times what they show, above all where many bands cross near an edge, as in a supercell."}, "notes": ["Each mass is that of one parabolic band with as many holes and the same conductivity or Seebeck coefficient.", "The values without an axis are for grains of all orientations side by side.", "While one sign of carrier conducts, the coefficient depends on how the relaxation time changes with energy, and not on its length. The second set of values has scattering in proportion to the density of states, which in doped crystals missed measurements by more, nearly always falling short, and sometimes had the wrong sign.", "Doping only moves the Fermi level in the static crystal's bands, which is crude at 10²¹ per cm³. Phonon drag and polarons are left out, and whether the crystal can be so doped or so heated isn't calculated.", "The remaining notes are on the crystal's structure and ground state.", "The measured crystal that matches it was made under high pressure, and may be only metastable at normal pressure.", "A real form can lie above another if it is made at high pressure or temperature. DFT can also misrank two forms, as r²SCAN puts rutile above anatase, and hcp Co above bcc.", "The gap in r²SCAN is typically 20 to 30% too narrow, by our tests."], "caution": "Some of these results are doubtful; see the notes after them.", "values": {"net_doping_per_cm3": [1e+18, 1e+19, 1e+20, 1e+21], "seebeck_coefficient_microvolt_per_K": {"300 K": [613, 416, 232, 113], "600 K": [752, 554, 359, 185], "900 K": [816, 617, 420, 230]}, "seebeck_coefficient_with_scattering_by_density_of_states_microvolt_per_K": {"300 K": [532, 334, 146, 14], "600 K": [644, 446, 251, 80], "900 K": [718, 520, 323, 138]}, "seebeck_coefficient_by_axis_microvolt_per_K": {"a": {"300 K": [616, 419, 233, 104], "600 K": [742, 544, 348, 171], "900 K": [802, 603, 406, 215]}, "b": {"300 K": [610, 413, 231, 124], "600 K": [758, 560, 366, 192], "900 K": [817, 619, 422, 230]}, "c": {"300 K": [610, 414, 232, 127], "600 K": [779, 581, 387, 219], "900 K": [857, 659, 462, 273]}}, "conductivity_over_relaxation_time_1e18_per_ohm_m_s": {"300 K": [0.013, 0.13, 1.3, 10], "600 K": [0.0092, 0.092, 0.9, 7.7], "900 K": [0.0066, 0.066, 0.65, 5.9]}, "conductivity_over_relaxation_time_by_axis_1e18_per_ohm_m_s": {"a": {"300 K": [0.023, 0.23, 2.2, 17], "600 K": [0.015, 0.15, 1.5, 12], "900 K": [0.01, 0.1, 1.0, 9.0]}, "b": {"300 K": [0.012, 0.12, 1.1, 9.0], "600 K": [0.0085, 0.084, 0.83, 7.3], "900 K": [0.0062, 0.062, 0.61, 5.6]}, "c": {"300 K": [0.0052, 0.052, 0.49, 3.9], "600 K": [0.0039, 0.039, 0.38, 3.5], "900 K": [0.0033, 0.033, 0.32, 3.1]}}, "fermi_level_below_the_valence_band_top_eV": {"300 K": [-0.12, -0.06, 0.01, 0.11], "600 K": [-0.31, -0.19, -0.07, 0.06], "900 K": [-0.54, -0.37, -0.19, 0.0]}, "conductivity_mass_in_electron_masses": {"300 K": [2.1, 2.1, 2.2, 2.8], "600 K": [3.1, 3.1, 3.1, 3.6], "900 K": [4.3, 4.3, 4.3, 4.8]}, "seebeck_mass_in_electron_masses": {"300 K": [2.5, 2.5, 2.7, 4.2], "600 K": [3.7, 3.7, 3.8, 4.2], "900 K": [4.0, 4.0, 4.1, 4.1]}, "highest_power_factor_over_relaxation_time_1e10_W_per_m_K2_s": {"300 K": 13, "600 K": 26, "900 K": 31}, "doping_at_that_power_factor_per_cm3": {"300 K": 1e+21, "600 K": 1e+21, "900 K": 1e+21}, "seebeck_coefficient_at_that_power_factor_microvolt_per_K": {"300 K": 113, "600 K": 185, "900 K": 230}, "gap_of_these_bands_eV": 3.37}, "structure": {"cell": {"a": 10.279, "b": 6.657, "c": 5.064}, "sites": [["Zn", "8d", 0.156, 0.0004, 0.1755], ["Si", "4c", 0.4079, 0.25, 0.1767], ["O", "4c", 0.0606, 0.25, 0.2383], ["O", "4c", 0.3878, 0.25, 0.8567], ["O", "8d", 0.1629, 0.5497, 0.795]], "relaxed_in": "r²SCAN", "starting_structure": "a measured one from the Crystallography Open Database"}, "ground_state": {"method": "r²SCAN", "program": "dft", "energy_above_hull_meV_per_atom": 14, "magnetic_order": "none"}, "notes_on_the_results": {"notes": ["The bands have a gap of 3.37 eV, against a gap of 3.37 eV without spin–orbit coupling.", "Within 0.3 eV of their top, the valence bands have maxima at Γ (one valley), at Γ (one valley, 0.14 eV lower), at a point near k = (0, 0, 0.39) (one valley, 0.25 eV lower), at the zone-boundary point k = (0, 0, 0.5) (one valley, 0.27 eV lower) and further off at other points. Here k is in the reciprocal axes of the conventional cell. Valleys with a barrier of under 15 meV between them count as one. Where two bands cross, the interpolation can make the crossing look like a valley.", "The sums count the calculated bands' states within 1.2 eV of the band edges, with BoltzTraP2's limit on the Fermi function's argument (fd._FD_XMAX) set to 60. For the second set, our script finds the mean squared velocity at each energy in bins of 0.005 meV, on up to eight randomly shifted k-meshes.", "BoltzTraP2 interpolated the bands from 338 k-points that symmetry leaves distinct, and misses further points near the edges by about 1 meV. The crystal's lattice planes lie up to 10.3 Å apart, so each k-point near a band edge was put on a line of 12 across the zone, at right angles to those planes. As a check, the sums were repeated with lines of half as many, and with a Fourier series that is smoother from one line to the next, each time with other random shifts. That changes the given tables of Seebeck coefficients and conductivities by 3% or less, with a coefficient's size taken as at least 86 μV/K and at most 500.", "The highest power factor is sought among the dopings of 10¹⁷ to 10²¹ per cm³ that give the coefficient the carriers' own sign, and leave the Fermi level within 0.5 eV of the gap. At 300, 600 and 900 K it is still rising at one of those limits.", "The remaining notes are on the crystal's structure and ground state.", "The crystal lies 14 meV per atom above another structure of this formula, a measured one (COD 9007627) in space group R-3."]}, "run_times": {"this_property": ["r²SCAN+SOC single point with band energies, 5 runs (28 atoms, 36 k-points): from 27 s (bands at 28 k-points) to 2.6 min (bands at 109 k-points) on 16 vCPUs, summing to 6.8 min.", "BoltzTraP2, band interpolation and Boltzmann transport, 3 runs (28 atoms, 18 bands): from 17 s (211 irreducible k-points) to 20 s (338 irreducible k-points) on 4 vCPUs (AMD EPYC), summing to 56 s.", "BoltzTraP2, band interpolation and search for valleys (28 atoms, 18 bands, 126 irreducible k-points): 2 s on 4 vCPUs (AMD EPYC).", "Together these used 1.9 vCPU-hours."]}}